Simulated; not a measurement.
{"formula": "Pd2AuF6", "space_group": "C2/m", "property": "one free layer's structure and bands, and the energy to peel it off the crystal", "method": {"name": "r²SCAN+rVV10, with HSE06 for the gap that is marked so", "program": "dft", "known_error": "Layers with moments or a Hubbard U are all but untested against measurement, and in our tests of r²SCAN+rVV10 on others its exfoliation energies lay within the wide scatter of measurements for three crystals and 35% under the one measurement for a fourth, the gaps of 11 monolayers were on average a fifth narrower than tunnelling spectra give on a substrate (which itself narrows them), and the ionisation energies of three dichalcogenides were within 0.15 eV of the usual values on a substrate, so that with the narrow gaps their affinities came out 0.4 to 0.6 eV too large, while wide-gap BN's ionisation energy was 1.5 eV too small. Those tests were all without HSE06."}, "notes": ["Energies are for each Å² that the layer has in the crystal.", "Here k is in the reciprocal vectors of the layer's cell.", "The layer's other figures leave out spin–orbit coupling.", "The free layer keeps the order of spins that it has within the crystal, though the crystal as a whole is antiferromagnetic, and no other was tried.", "The layer was relaxed with about 14 Å of vacuum between its images, keeping its symmetry, and wasn't tested for distortions or unstable vibrations.", "The space group and the ground state are the bulk crystal's, as are the sizes of the errors in the later notes, though their warnings about the method hold for the layer too.", "The remaining notes are on the crystal's structure and ground state.", "Without a U, the gap in r²SCAN+rVV10 of a compound with moments on an open d shell can be several times too narrow.", "r²SCAN+rVV10 can choose the wrong magnetic order, or give one to a crystal that really has none."], "caution": "Some of these results are doubtful; see the notes after them.", "values": {"exfoliation_energy_meV_per_Å2": null, "layer_band_gap_eV": null, "layer_spacing_in_the_crystal_Å": 3.05, "shortest_contact_between_layers_Å": 2.85}, "structure": {"free_layer": {"layer_group_in_its_standard_setting": "c2/m11", "cell": {"a": 6.32, "b": 6.706, "gamma": 118.11}, "columns": ["element", "x", "y", "height_Å", "moment_within_its_sphere_μB"], "atoms": [["Pd", 0.0, 0.5, 0.0, -0.03], ["Pd", 0.5, 0.5, 0.0, -0.03], ["Au", 0.5, 0.0, 0.0, -0.53], ["F", 0.8008, 0.6016, -1.013, 0.0], ["F", 0.3677, 0.2032, -0.883, -0.09], ["F", 0.8355, 0.2032, -0.883, -0.09], ["F", 0.1645, 0.7967, 0.883, -0.09], ["F", 0.6323, 0.7967, 0.883, -0.09], ["F", 0.1992, 0.3984, 1.013, 0.0]], "relaxed_in": "r²SCAN+rVV10"}, "bulk_crystal": {"cell": {"a": 12.371, "b": 6.84, "c": 3.285, "beta": 97.75}, "sites": [["Pd", "4e", 0.25, 0.25, 0], ["Au", "2c", 0, 0, 0.5], ["F", "4i", 0.2397, 0, 0.3027], ["F", "8j", 0.0939, 0.2313, 0.7862]], "relaxed_in": "r²SCAN+rVV10", "starting_structure": "a calculated one from the Alexandria database"}}, "ground_state": {"method": "r²SCAN+rVV10", "program": "dft", "energy_above_hull_meV_per_atom": 150, "magnetic_order": "antiferromagnetic"}, "notes_on_the_results": {"notes": ["The state of the free layer is in doubt, since its cell was still changing at our limit on its steps. So the relaxed layer's figures are unreliable, and none is given as a value. Its structure is given as its runs left it.", "The layer changes its shape when it's freed, with atoms moving by up to 0.6 Å.", "The edges of the layer's gap belong to opposite spins.", "Where the edges lie is less sure than the gap, since other valleys may come close.", "In HSE06, by the DFT code, at the same positions and without spin–orbit coupling, the layer's gap is 2.48 eV. The crystal's gap in HSE06 is 2.01 eV.", "In the DFT code's r²SCAN+rVV10, the layer's gap is 0.89 eV with spin–orbit coupling and 0.94 eV without. The run with the coupling was started with the spins along the layer's normal.", "The shortest contact between the crystal's layers is Pd–F, which may be partly a chemical bond, unlike those in the van der Waals crystals of our tests."]}, "run_times": {"this_property": ["r²SCAN+rVV10 single point, 10 runs (18 atoms, 150 k-points, spin-polarised): 13 to 47 s each on 16 vCPUs (AMD EPYC), summing to 5.7 min.", "r²SCAN+rVV10 single point, 2 runs (9 atoms, 25 k-points, spin-polarised, cell with vacuum): 28 to 38 s each on 4 vCPUs (AMD EPYC).", "r²SCAN+rVV10 relaxation in a fixed cell, 11 runs (9 atoms, 25 k-points, spin-polarised, cell with vacuum): from 10 s (4 steps) to 23 s (6 steps) on 16 vCPUs (AMD EPYC), summing to 3.0 min.", "r²SCAN+rVV10 single point with band energies, 5 runs (9 atoms, spin-polarised, cell with vacuum): from 13 s (24 k-points, bands at 17 k-points) to 30 s (25 k-points, bands at 59 k-points) on 16 vCPUs (AMD EPYC), summing to 96 s.", "HSE06 single point with band energies (9 atoms, 16 k-points, bands at 3 k-points, spin-polarised, cell with vacuum): 31 s on 32 vCPUs (AMD EPYC).", "HSE06 single point with band energies (18 atoms, 30 k-points, bands at 2 k-points, spin-polarised): 36 s on 16 vCPUs (AMD EPYC).", "r²SCAN+rVV10+SOC single point with band energies (9 atoms, 24 k-points, bands at 17 k-points, cell with vacuum): 18 s on 16 vCPUs (AMD EPYC).", "Together these used 3.3 vCPU-hours."]}}